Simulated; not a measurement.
{"title": "Electromigration: the electrons' wind on Si as it jumps into a vacancy of Ti5Si3", "method": "Plane-wave PAW DFT, at 570 eV with a Fermi–Dirac smearing of 0.1 eV and no spin–orbit coupling, in a cell of 144 sites at the cold lattice. r²SCAN relaxed this named jump's ends, from shaken starts, and its path, by a nudged elastic band of five images that also tried three routes to the side, and searched its start and top for lower electronic states. Other routes through the crystal weren't searched here. On a spline through that band, and with no further relaxation, 21 images gave self-consistent Hamiltonians on 4×4×4 k-points, which the program projected on s, p and d orbitals on 2×2×2. The highest energy is that of a parabola through the top three. The wind is from our own script, and not from that program. It sets each Hamiltonian into the infinite crystal, solves for the scattered waves at the Fermi level (broadened by 0.06 eV) to all orders, fills them as a current would with one relaxation time for all, in both spins, and sums their work on the atom and its yielding neighbours. Between images it interpolates the Hamiltonians by a cubic, and takes more points of that wherever the force peaks. PBEsol and RPBE take the same path, scaled to each one's own volume of the crystal, and start from the same spin state. This is a jump in the bulk, whereas atoms in a thin line mostly move along its boundaries and faces.", "our tests": "From cells of 64 sites to ones of 108 or 125, r²SCAN's K changed by 1 to 11% for the own atoms of Al, Cu and Mo, by 9 µΩ·cm (over half of a value near zero) for Rh's, and by 40% for Ni in NiAl. From about 100 sites to twice as many, it changed by 7% for that jump and by 4% for one of Al in CuAl2. Twice as many images changed it by 2% or less for Mn in Cu and Nb in Al3Nb, by 3 and 12 µΩ·cm (17% and nearly all, of values near zero) for Ir in IrAl and Rh in RhSi, and by 6 to 48% for Co in Cu, Rh, Ir, W and Co2Si, whose electronic state seems to switch on the way. A band of 11 images changed it by at most 5% in five crooked jumps, and twice the broadening raised Mo's by 11%. On unrelaxed jumps in PBEsol, a rough second route through the program's own linear response gave the force at the top within about 15% in Cu and Al and 35% in Mo. The single relaxation time is untested, and matters most where electrons and holes nearly cancel.", "lab check": "This method missed its lab check. Against 14 firmly measured effective charges times resistivities, nearly all in noble or simple metals, the main method had the wrong sign in 1 (sodium, whose cold cell distorted), and erred by a factor of 1.7 on average, with a wrong sign counted as tenfold. Against 14 less certain ones it had the wrong sign in 4, and the factor was 3.3. In transition metals its sign was wrong in 3 of 4. Most measurements include the direct force, and laboratories differ severalfold. We found none for Ru, Mo, Rh, Ir, W or a compound.", "host": {"formula": "Ti5Si3", "structure": "Mn5Si3 type", "space group": "P6_3/mcm (193)", "a, b and c in r²SCAN, Å": [7.444, 7.444, 5.115]}, "jump": {"sites": "from the Si site to another", "length, Å": 3.88, "in units of a, b and c": [0.0, -0.39, 0.5], "its path, in r²SCAN": "With its copies this jump leads only along chains. By itself it then carries matter only that way, so K along the jump needn't be that of the drift. The path bends 2.2 Å off the straight line. It passes through a well 1.3 eV deep, and so is really more than one hop."}, "result": {"about": "K is the current's work over the whole jump, divided by the jump's length, the charge e and the current density. It's negative where the atom is pushed along the electrons' flow, towards the anode, and K over the metal's resistivity is the wind's part of this jump's effective charge Z*. The field's direct force isn't in it. An element's measured Z* combines all the jumps that carry it through the crystal, and a solute's also has the flow of vacancies around it.", "the wind's coefficient K, in µΩ·cm, for a current along the jump": {"r²SCAN": -45, "PBEsol": -179, "RPBE": -146}, "K with the Fermi level 0.05 eV lower and higher, in r²SCAN": [-63, 18], "direction": "The direction is uncertain, as a value lies within 20 µΩ·cm of zero or changes sign with the Fermi level. K's real sign may be the opposite, since this method often had the wrong sign against the few, uncertain measurements in transition metals. This record's doubts may reach the sign too.", "K for other currents, over the jump's length in their direction, in r²SCAN": {"along c": 46, "across c": -115}, "the size of its mean force at 10 MA/cm², in r²SCAN, eV/µm": 0.045, "the highest energy over the start, with no current, eV": {"r²SCAN": 4.68, "PBEsol": 4.57, "RPBE": 4.28}, "rates": {"about": "The common logarithm of (kT/h) exp(−E/kT), per second, for this jump once the vacancy is there, with the highest energy as E. The prefactor is assumed, so it may be a power of ten or two off. In our tests, larger cells changed such barriers by up to 7%, or by up to about 2.5 powers of ten at 105 °C.", "105 °C": {"r²SCAN": -49.5, "PBEsol": -48.0, "RPBE": -44.1}, "400 °C": {"r²SCAN": -21.9, "PBEsol": -21.1, "RPBE": -18.9}}}, "along the path, in r²SCAN": {"the atom's progress along the jump at each image, Å": [0.03, 0.2, 0.38, 0.59, 0.83, 1.08, 1.32, 1.52, 1.68, 1.81, 1.91, 2.02, 2.14, 2.32, 2.54, 2.79, 3.04, 3.27, 3.48, 3.67, 3.85], "energy at each image, eV": [0.0, 0.23, 0.87, 1.85, 3.06, 4.13, 4.63, 4.53, 3.98, 3.44, 3.29, 3.49, 4.0, 4.49, 4.67, 4.2, 3.14, 1.95, 0.95, 0.26, 0.0], "K in each stretch between images, µΩ·cm": [171, 172, 174, 179, 201, 127, -453, -723, -495, -300, -350, -440, -671, -422, 63, 183, 197, 180, 164, 158], "its nearest atoms in r²SCAN, Å": {"at the start": ["1 Ti at 2.54", "1 Ti at 2.56", "1 Ti at 2.61", "1 Ti at 2.62", "1 Ti at 2.63", "1 Ti at 2.64", "1 Ti at 2.67", "1 Ti at 2.75", "1 Ti at 2.77", "1 Si at 3.00"], "at the top": ["1 Ti at 2.29", "1 Ti at 2.33", "1 Ti at 2.39"]}, "the whole defect's resistivity, µΩ·cm per at.%": {"by our script, with Ziman's formula, along the jump": {"at the start": 38.3, "at the middle image": 114.0}}}, "doubts": ["Some of these results are doubtful; see the notes after them."], "series": ["The electrons' wind on the host atoms in conductors for wiring"], "structures, in r²SCAN": {"crystal": {"primitive vectors, Å": [[0.0, 0.0, 5.1154], [7.4436, 0.0, 0.0], [-3.7218, 6.4464, 0.0]], "atoms, Å": ["Ti 0 4.2976 2.5577", "Ti 3.7218 2.1488 0", "Ti 3.7218 2.1488 2.5577", "Ti 0 4.2976 0", "Ti 1.8619 0 3.8366", "Ti 0.9309 1.6124 1.2788", "Ti -2.7909 4.8339 1.2788", "Ti -0.9309 1.6124 3.8366", "Ti 2.7909 4.8339 3.8366", "Ti 5.5818 0 1.2788", "Si 4.5266 0 3.8366", "Si 2.2633 3.9202 1.2788", "Si -1.4585 2.5262 1.2788", "Si -2.2633 3.9202 3.8366", "Si 1.4585 2.5262 3.8366", "Si 2.917 0 1.2788"], "supercell, in primitive vectors": [[0, 1, 2], [0, -2, -1], [3, 0, 0]]}, "the jump's two sites, Å": [[4.5266, 0.0, 3.8365], [5.9851, -2.5262, 6.3942]], "the atom and its nearest at the start, from its first site": ["Si 0.019 -0.008 0.022", "Ti 1.988 -1.611 -0.081", "Ti 1.997 1.611 -0.002", "Ti -0.727 -2.174 1.282", "Ti -0.804 2.14 1.28", "Ti -0.802 -2.144 -1.273", "Ti -0.804 2.14 -1.275", "Ti -2.648 -0.001 0.004", "Ti 1.09 -0.028 2.559", "Ti 1.053 -0.001 -2.552", "Si -1.578 -0.026 2.558", "Si -1.611 -0.001 -2.559", "Si 1.457 2.515 2.559", "Si 1.459 2.527 -2.554", "Si 1.458 -2.529 -2.583", "Si -3.05 -2.524 0.026", "Si 0.653 3.912 0.002", "Si 0.644 -3.938 -0.017", "Si -3.069 2.522 0.003", "Ti -0.726 -2.173 3.834", "Ti -0.804 2.139 3.836"], "the atom and its nearest at the top, from its first site": ["Si 1.583 -0.269 0.925", "Ti 2.089 -1.992 -0.496", "Ti 0.96 0.149 3.127", "Ti 2.04 1.826 -0.13", "Ti -0.533 -2.03 1.305", "Ti 3.667 -1.571 2.477", "Ti 4.692 -0.024 -0.033", "Ti -0.733 2.017 1.288", "Si 1.441 2.601 2.641", "Ti 3.81 1.622 2.564", "Ti 1.106 -0.032 -2.555", "Si -1.63 -0.018 2.574", "Ti -0.725 -2.118 -1.263", "Si 4.426 -2.594 -0.035", "Si 0.629 -4.002 0.035", "Ti -0.778 2.106 -1.277", "Si 4.421 2.549 0", "Ti -0.739 -2.129 3.882", "Ti 2.898 -4.323 1.231"]}, "notes_on_the_results": {"doubts": ["This crystal has few carriers, and our tests were in good metals, so K may be far off.", "The search found moments, which the wind's runs have, but the path was relaxed without them."]}, "run_times": ["r²SCAN relaxation of the perfect crystal (16 atoms): 30 s on 8 vCPUs (AMD EPYC).", "r²SCAN relaxations and nudged elastic band in the DFT code, in which at least one calculation stopped for want of memory (143 atoms): 8,269 s on 16 vCPUs (Intel Xeon 6975P-C).", "r²SCAN relaxations and nudged elastic band in the DFT code (143 atoms): 604 s on one H100.", "single points along a jump in the DFT code, with no result as it passed its time limit: 54,004 s on 32 vCPUs (Intel Xeon).", "r²SCAN single points along a jump, with their models in local orbitals, in the DFT code (143 atoms): 3,188 s on one H100.", "PBEsol stresses of the perfect crystal, for its volume, in the DFT code (16 atoms): 74 s on 8 vCPUs (AMD EPYC).", "PBEsol single points along a jump, with their models in local orbitals, in the DFT code (143 atoms): 16,279 s on 32 vCPUs (AMD EPYC).", "RPBE stresses of the perfect crystal, for its volume, in the DFT code (16 atoms): 69 s on 8 vCPUs (AMD EPYC).", "RPBE single points along a jump, with their models in local orbitals, in the DFT code (143 atoms): 18,467 s on 32 vCPUs (AMD EPYC).", "r²SCAN residual resistivity in the DFT code, in which at least one calculation stopped for want of memory: 74 s on 16 vCPUs (AMD EPYC).", "r²SCAN residual resistivity in the DFT code (143 atoms): 102 s on one H100."]}